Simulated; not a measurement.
{"formula": "Cr2C", "space_group": "Pnnm", "property": "orbital make-up of the electronic states", "method": {"name": "r²SCAN, with Löwdin's projections of the states", "program": "our DFT code", "known_error": "In our tests on 61 crystals, our DFT code and VASP agreed within 0.05 eV on a centre and 1 point on a share nine times in ten, but another choice of orbitals often changes a share by 10 to 60% of itself, and typically moves a centre by 0.1 eV, or by 0.3 for an early metal's d and 0.7 for a metal's p."}, "notes": ["Our DFT code projects the states on free atoms' orbitals, made orthogonal by Löwdin's method, and our own script averages over energy, so counts and shares are approximate.", "A shell's centre is the mean energy of the middle 80% of its filled states, over all its element's atoms, and its marks are the means around their 10% and 90% points. Its count includes its share of the bonds, so a formally empty shell has one too.", "Energies are from the Fermi level, and states are counted down to −17 eV. A shell may have gaps between its marks, so its centre is a mean and needn't be a level. Weight in a distant band can pull a mark far out, and the centre too.", "Densities of states are of both spins, and are converged to about 5%, except beside narrow peaks and in dips. Those at the Fermi level are averaged over about 0.1 eV, so beside a steep edge they take in its tail.", "The rest of the states lies in shells that aren't named, such as most elements' outer s, or in no orbital, as between the atoms. Most metals' empty p shells aren't projected on, so their neighbours' counts and shares take in part of that weight.", "The remaining notes are on the crystal's structure and ground state.", "r²SCAN puts the magnetic metals Cr, Fe and Co too low in energy beside many of their compounds, so one that has been made can seem unstable, most of all where that element is among its competing phases.", "r²SCAN can give a metal moments that are too large, or that the real one lacks, and can choose the wrong order."], "structure": {"cell": {"a": 4.53, "b": 4.77, "c": 2.941}, "sites": [["Cr", "4g", 0.2453, 0.3545, 0], ["C", "2a", 0, 0, 0]], "relaxed_in": "r²SCAN", "starting_structure": "a calculated one from the Alexandria database"}, "values": {"filled_shells": {"Cr 3d": {"electrons_per_atom": 5.0, "centre_eV": -2.69, "lower_mark_eV": -6.2, "upper_mark_eV": -0.8}, "C 2p": {"electrons_per_atom": 3.4, "centre_eV": -4.9, "lower_mark_eV": -6.4, "upper_mark_eV": -2.6}}, "states_at_the_fermi_level_per_eV_per_atom": 0.3, "mean_states_per_eV_per_atom_in_ranges_from_the_fermi_level": {"−1.5 to 0 eV": 0.68, "−0.3 to 0 eV": 0.21, "0 to 0.3 eV": 0.77, "0 to 1.5 eV": 0.87}, "shares_at_the_fermi_level_percent": {"Cr 3d": 88, "C 2p": 7, "the rest": 6}, "states_at_the_fermi_level_per_eV_per_atom_of_its_element": {"Cr 3d": 0.39, "C 2p": 0.059}}, "ground_state": {"method": "r²SCAN", "program": "our DFT code", "energy_above_hull_meV_per_atom": 13, "magnetic_order": "antiferromagnetic"}, "notes_on_the_results": {"notes": ["Within 1.5 eV of the Fermi level the density of states, per eV and atom and averaged over about 0.1 eV, is highest (1.35) at −1.40 eV. It stays above half of that from −2.38 to −1.18 eV, which reaches beyond those 1.5 eV. Within 1.5 eV of the Fermi level it is lowest (0.20) at −0.15 eV.", "The remaining notes are on the crystal's structure and ground state.", "Another structure of this formula, one built by analogy with a form of V₂C, in space group Pbcn, lies 8 meV per atom below the crystal."]}, "run_times": {"this_property": ["Our DFT code, r²SCAN single point with density of states (6 atoms, 768 k-points, 4,620-point k-mesh for the density of states, spin-polarised): 59 s on 16 vCPUs (AMD EPYC)."]}}